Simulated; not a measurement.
{"series": "Guests on Mg's site in MgAl2O4 (Fd-3m)", "what_changes": "the guest", "about": "These values are gathered from the members' own records, and the series may have further members that aren't given here. A pair of members is compared in the methods that have both. The methods disagree on it if two put it in opposite orders, each by more than any stated margin, and it's otherwise too close to tell if one is within that margin. Signs are counted likewise. A percentage is null where the mean size is within the margin. Agreement between methods doesn't show that they're right.", "quantities": [{"quantity": "the donor level, at which it stops being positive, in eV below the conduction-band bottom", "methods_and_checks": ["Each member is one guest atom in a supercell at one k-point, corrected for the cell's size, and usually by a larger cell in r²SCAN, which in narrow gaps has four. With VASP its structures were searched for in PBEsol and relaxed in r²SCAN, with rVV10 where that is named. The hybrids HSE06 and DD-RSH-CAM, in our DFT code, start mainly from those and from each other's, and r²SCAN's levels are set against HSE06's band edges, so the three aren't independent. Spin–orbit coupling is left out. Where an element has several sites, members may be on different ones. A value that isn't settled is left out, and the members' own records have further doubts. On 104 measured levels r²SCAN was 14% of the gap off on average, which passed our mark. It missed on 3d metals on a site and in Ge. On 105 measured levels HSE06 was 13% of the gap off on average, which passed our mark. It missed on 3d metals on a site, on interstitials and in Ge. On 98 measured levels DD-RSH-CAM was 16% of the gap off on average, which passed our mark. It missed on 3d metals on a site, on interstitials, in Ge, on single acceptors, on interstitial hydrogen and on 3d metals. The tests of the method as it's run here weren't blind: the calculation, and our rules for which values count, were refined after results on those cases had been seen, though nothing was fitted to them. In earlier blind tests against measurement, all three passed our mark on hydrogen and missed it on single donors, and r²SCAN passed it on 3d metals and missed it on single acceptors. A level in the gap is never negative, so the tally of signs says nothing here."], "members": [{"member": "Li", "note": "None is counted, though there may be one, in r²SCAN. In HSE06 and DD-RSH-CAM a state came from a start with a further trapped hole, which r²SCAN wasn't given.", "HSE06": 6.81, "DD-RSH-CAM": 7.33}, {"member": "Be", "note": "It rests on a trapped carrier's orbital in r²SCAN.", "r²SCAN": 6.02, "HSE06": 6.81, "DD-RSH-CAM": 7.15}, {"member": "B", "note": "It is (+1/−1) in DD-RSH-CAM. It isn't settled in r²SCAN.", "HSE06": 0.42, "DD-RSH-CAM": 0.95}, {"member": "C", "note": "It is (+2/0) in each method.", "r²SCAN": 2.68, "HSE06": 2.58, "DD-RSH-CAM": 3.12}, {"member": "Na", "note": "None is counted, though there may be one, in r²SCAN.", "HSE06": 6.57, "DD-RSH-CAM": 7.16}, {"member": "Si", "note": "It is (+2/0) in HSE06 and DD-RSH-CAM. It isn't settled in r²SCAN.", "HSE06": 1.06, "DD-RSH-CAM": 1.54}, {"member": "P", "note": "It is (+1/−1) in DD-RSH-CAM.", "r²SCAN": 2.08, "HSE06": 1.9, "DD-RSH-CAM": 2.38}, {"member": "K", "note": "None is counted, though there may be one, in r²SCAN. In HSE06 and DD-RSH-CAM a state came from a start with a further trapped hole, which r²SCAN wasn't given.", "HSE06": 6.21, "DD-RSH-CAM": 6.76}, {"member": "Ca", "note": "It rests on a trapped carrier's orbital in r²SCAN. It isn't settled in HSE06.", "r²SCAN": 6.19, "DD-RSH-CAM": 7.74}, {"member": "Sc", "note": "It isn't settled in r²SCAN.", "HSE06": 0.37, "DD-RSH-CAM": 1.04}, {"member": "Ti", "r²SCAN": 1.77, "HSE06": 1.89, "DD-RSH-CAM": 2.76}, {"member": "V", "r²SCAN": 1.96, "HSE06": 2.1, "DD-RSH-CAM": 2.97}, {"member": "Cr", "r²SCAN": 3.08, "HSE06": 3.48, "DD-RSH-CAM": 4.45}, {"member": "Mn", "note": "It isn't settled in DD-RSH-CAM.", "r²SCAN": 4.76, "HSE06": 5.14}, {"member": "Fe", "r²SCAN": 3.4, "HSE06": 3.78, "DD-RSH-CAM": 4.19}, {"member": "Co", "r²SCAN": 4.86, "HSE06": 5.26, "DD-RSH-CAM": 6.1}, {"member": "Cu", "r²SCAN": 5.52, "HSE06": 6.23, "DD-RSH-CAM": 7.62}, {"member": "Zn", "note": "None was found in r²SCAN. It isn't settled in HSE06 and DD-RSH-CAM."}, {"member": "Ga", "note": "It is (+1/−1) in DD-RSH-CAM. It isn't settled in r²SCAN.", "HSE06": 0.67, "DD-RSH-CAM": 1.19}, {"member": "Ge", "note": "It is (+2/0) in each method.", "r²SCAN": 2.66, "HSE06": 2.58, "DD-RSH-CAM": 3.0}, {"member": "As", "r²SCAN": 2.43, "HSE06": 2.55, "DD-RSH-CAM": 3.4}, {"member": "Sr", "note": "It rests on a trapped carrier's orbital in r²SCAN.", "r²SCAN": 5.91, "HSE06": 6.75, "DD-RSH-CAM": 7.46}, {"member": "Y", "note": "It is (+1/−1) in DD-RSH-CAM. It rests on a trapped carrier's orbital in r²SCAN. It isn't settled in HSE06.", "r²SCAN": 0.32, "DD-RSH-CAM": 0.49}, {"member": "Zr", "r²SCAN": 0.65, "HSE06": 0.69, "DD-RSH-CAM": 1.42}, {"member": "Nb", "r²SCAN": 1.01, "HSE06": 1.11, "DD-RSH-CAM": 1.71}, {"member": "Mo", "r²SCAN": 2.16, "HSE06": 2.27, "DD-RSH-CAM": 3.07}, {"member": "Ru", "r²SCAN": 3.57, "HSE06": 3.91, "DD-RSH-CAM": 4.61}, {"member": "Rh", "r²SCAN": 4.69, "HSE06": 4.99, "DD-RSH-CAM": 6.18}, {"member": "Pd", "r²SCAN": 4.54, "HSE06": 4.91, "DD-RSH-CAM": 5.92}, {"member": "Ag", "r²SCAN": 5.53, "HSE06": 5.92, "DD-RSH-CAM": 6.94}, {"member": "Cd", "note": "It rests on a trapped carrier's orbital in r²SCAN. It isn't settled in HSE06.", "r²SCAN": 6.3, "DD-RSH-CAM": 7.74}, {"member": "In", "r²SCAN": 1.31, "HSE06": 1.32, "DD-RSH-CAM": 1.86}, {"member": "Sn", "r²SCAN": 2.57, "HSE06": 2.64, "DD-RSH-CAM": 3.21}, {"member": "Sb", "r²SCAN": 1.65, "HSE06": 1.78, "DD-RSH-CAM": 2.55}, {"member": "Ba", "note": "It is (+2/0) in DD-RSH-CAM. It rests on a trapped carrier's orbital in r²SCAN.", "r²SCAN": 5.61, "HSE06": 6.4, "DD-RSH-CAM": 7.02}, {"member": "Ce", "r²SCAN": 0.54, "HSE06": 0.23, "DD-RSH-CAM": 0.32}, {"member": "Gd", "note": "It is (+1/−1) in DD-RSH-CAM. It rests on a trapped carrier's orbital in r²SCAN. It isn't settled in HSE06. Its 4f electrons are held in the core.", "r²SCAN": 0.36, "DD-RSH-CAM": 0.49}, {"member": "Er", "note": "It is (+1/−1) in DD-RSH-CAM. A hydrogen-like model gives it in HSE06. It rests on a trapped carrier's orbital in r²SCAN. Its 4f electrons are held in the core.", "r²SCAN": 0.3, "HSE06": 0.08, "DD-RSH-CAM": 0.52}, {"member": "Hf", "note": "It is (+1/−1) in r²SCAN and HSE06.", "r²SCAN": 0.39, "HSE06": 0.48, "DD-RSH-CAM": 1.08}, {"member": "Ta", "r²SCAN": 1.02, "HSE06": 1.13, "DD-RSH-CAM": 1.69}, {"member": "W", "r²SCAN": 1.74, "HSE06": 1.76, "DD-RSH-CAM": 2.48}, {"member": "Ir", "r²SCAN": 4.05, "HSE06": 4.18, "DD-RSH-CAM": 5.27}, {"member": "Pt", "r²SCAN": 4.07, "HSE06": 4.28, "DD-RSH-CAM": 5.1}, {"member": "Au", "r²SCAN": 5.11, "HSE06": 5.4, "DD-RSH-CAM": 6.29}, {"member": "Pb", "r²SCAN": 3.79, "HSE06": 3.86, "DD-RSH-CAM": 4.51}, {"member": "Bi", "r²SCAN": 1.29, "HSE06": 1.41, "DD-RSH-CAM": 2.15}], "agreement": {"margin": 0.05, "all methods": {"on_each_member's_sign": {"agree": 45, "disagree": 0}, "on_each_pair's_order": {"agree": 905, "disagree": 27, "too_close_to_tell": 19}}, "HSE06 against DD-RSH-CAM": {"on_each_member's_sign": {"agree": 40, "disagree": 0}, "on_each_pair's_order": {"agree": 748, "disagree": 16, "too_close_to_tell": 16}, "mean_difference": -0.693, "mean_absolute_difference_as_percent_of_the_mean_size": 17.9, "mean_absolute_difference_in_changes_between_members_as_percent_of_their_mean_size": 10.3}, "r²SCAN against DD-RSH-CAM": {"on_each_member's_sign": {"agree": 37, "disagree": 0}, "on_each_pair's_order": {"agree": 631, "disagree": 22, "too_close_to_tell": 13}, "mean_difference": -0.914, "mean_absolute_difference_as_percent_of_the_mean_size": 23.6, "mean_absolute_difference_in_changes_between_members_as_percent_of_their_mean_size": 20.2}}}, {"quantity": "the acceptor level, at which it turns negative, in eV above the valence-band top", "methods_and_checks": ["Each member is one guest atom in a supercell at one k-point, corrected for the cell's size, and usually by a larger cell in r²SCAN, which in narrow gaps has four. With VASP its structures were searched for in PBEsol and relaxed in r²SCAN, with rVV10 where that is named. The hybrids HSE06 and DD-RSH-CAM, in our DFT code, start mainly from those and from each other's, and r²SCAN's levels are set against HSE06's band edges, so the three aren't independent. Spin–orbit coupling is left out. Where an element has several sites, members may be on different ones. A value that isn't settled is left out, and the members' own records have further doubts. On 104 measured levels r²SCAN was 14% of the gap off on average, which passed our mark. It missed on 3d metals on a site and in Ge. On 105 measured levels HSE06 was 13% of the gap off on average, which passed our mark. It missed on 3d metals on a site, on interstitials and in Ge. On 98 measured levels DD-RSH-CAM was 16% of the gap off on average, which passed our mark. It missed on 3d metals on a site, on interstitials, in Ge, on single acceptors, on interstitial hydrogen and on 3d metals. The tests of the method as it's run here weren't blind: the calculation, and our rules for which values count, were refined after results on those cases had been seen, though nothing was fitted to them. In earlier blind tests against measurement, all three passed our mark on hydrogen and missed it on single donors, and r²SCAN passed it on 3d metals and missed it on single acceptors. A level in the gap is never negative, so the tally of signs says nothing here."], "members": [{"member": "Li", "note": "It rests on a trapped carrier's orbital in r²SCAN. In HSE06 and DD-RSH-CAM a state came from a start with a further trapped hole, which r²SCAN wasn't given.", "r²SCAN": 1.86, "HSE06": 0.95, "DD-RSH-CAM": 2.58}, {"member": "Be", "note": "None was found in r²SCAN. None is counted, though there may be one, in HSE06 and DD-RSH-CAM."}, {"member": "B", "note": "It is (+1/−1) in DD-RSH-CAM. None is counted, though there may be one, in r²SCAN.", "HSE06": 6.79, "DD-RSH-CAM": 8.28}, {"member": "C", "r²SCAN": 5.22, "HSE06": 5.29, "DD-RSH-CAM": 6.68}, {"member": "Na", "note": "It rests on a trapped carrier's orbital in r²SCAN.", "r²SCAN": 2.0, "HSE06": 1.01, "DD-RSH-CAM": 2.52}, {"member": "Si", "note": "None is counted, though there may be one, in HSE06 and DD-RSH-CAM. It isn't settled in r²SCAN."}, {"member": "P", "note": "It is (+1/−1) in DD-RSH-CAM.", "r²SCAN": 5.69, "HSE06": 5.48, "DD-RSH-CAM": 6.86}, {"member": "K", "note": "It rests on a trapped carrier's orbital in r²SCAN. In HSE06 and DD-RSH-CAM a state came from a start with a further trapped hole, which r²SCAN wasn't given.", "r²SCAN": 2.45, "HSE06": 1.45, "DD-RSH-CAM": 2.94}, {"member": "Ca", "note": "None was found in r²SCAN. None is counted, though there may be one, in DD-RSH-CAM. It isn't settled in HSE06."}, {"member": "Sc", "note": "None is counted, though there may be one, in each method."}, {"member": "Ti", "note": "None is counted, though there may be one, in each method."}, {"member": "V", "r²SCAN": 7.17, "HSE06": 7.18, "DD-RSH-CAM": 8.99}, {"member": "Cr", "r²SCAN": 6.1, "HSE06": 6.15, "DD-RSH-CAM": 7.97}, {"member": "Mn", "note": "None was found in r²SCAN and HSE06. It isn't settled in DD-RSH-CAM."}, {"member": "Fe", "note": "None is counted, though there may be one, in DD-RSH-CAM.", "r²SCAN": 6.72, "HSE06": 6.89}, {"member": "Co", "r²SCAN": 6.47, "HSE06": 6.65, "DD-RSH-CAM": 9.19}, {"member": "Cu", "r²SCAN": 4.05, "HSE06": 4.11, "DD-RSH-CAM": 6.61}, {"member": "Zn", "note": "None was found in r²SCAN. It isn't settled in HSE06 and DD-RSH-CAM."}, {"member": "Ga", "note": "It is (+1/−1) in DD-RSH-CAM. None is counted, though there may be one, in r²SCAN.", "HSE06": 6.52, "DD-RSH-CAM": 8.04}, {"member": "Ge", "note": "None is counted, though there may be one, in each method."}, {"member": "As", "r²SCAN": 5.75, "HSE06": 5.58, "DD-RSH-CAM": 6.89}, {"member": "Sr", "note": "None is counted, though there may be one, in each method."}, {"member": "Y", "note": "It is (+1/−1) in DD-RSH-CAM. None is counted, though there may be one, in r²SCAN and HSE06.", "DD-RSH-CAM": 8.75}, {"member": "Zr", "note": "None is counted, though there may be one, in each method."}, {"member": "Nb", "note": "It is (0/−2) in r²SCAN and HSE06.", "r²SCAN": 7.17, "HSE06": 7.08, "DD-RSH-CAM": 8.61}, {"member": "Mo", "r²SCAN": 6.21, "HSE06": 6.16, "DD-RSH-CAM": 7.6}, {"member": "Ru", "r²SCAN": 5.51, "HSE06": 5.4, "DD-RSH-CAM": 6.95}, {"member": "Rh", "r²SCAN": 5.48, "HSE06": 5.33, "DD-RSH-CAM": 6.87}, {"member": "Pd", "r²SCAN": 4.39, "HSE06": 4.13, "DD-RSH-CAM": 5.58}, {"member": "Ag", "r²SCAN": 2.91, "HSE06": 2.58, "DD-RSH-CAM": 3.81}, {"member": "Cd", "note": "None was found in r²SCAN. It isn't settled in HSE06.", "DD-RSH-CAM": 9.05}, {"member": "In", "r²SCAN": 6.53, "HSE06": 6.45, "DD-RSH-CAM": 7.92}, {"member": "Sn", "note": "None is counted, though there may be one, in each method."}, {"member": "Sb", "r²SCAN": 6.35, "HSE06": 6.14, "DD-RSH-CAM": 7.47}, {"member": "Ba", "note": "None was found in r²SCAN and HSE06. None is counted, though there may be one, in DD-RSH-CAM."}, {"member": "La", "note": "None is counted, though there may be one, in r²SCAN. It isn't settled in HSE06 and DD-RSH-CAM."}, {"member": "Ce", "note": "None was found in HSE06 and DD-RSH-CAM. None is counted, though there may be one, in r²SCAN."}, {"member": "Gd", "note": "It is (+1/−1) in DD-RSH-CAM. None is counted, though there may be one, in r²SCAN and HSE06. Its 4f electrons are held in the core.", "DD-RSH-CAM": 8.75}, {"member": "Er", "note": "It is (+1/−1) in DD-RSH-CAM. None is counted, though there may be one, in r²SCAN and HSE06. Its 4f electrons are held in the core.", "DD-RSH-CAM": 8.72}, {"member": "Hf", "note": "It is (+1/−1) in r²SCAN and HSE06.", "r²SCAN": 6.79, "HSE06": 6.7, "DD-RSH-CAM": 8.26}, {"member": "Ta", "r²SCAN": 6.81, "HSE06": 6.78, "DD-RSH-CAM": 8.46}, {"member": "W", "note": "It is (0/−2) in HSE06 and DD-RSH-CAM.", "r²SCAN": 6.46, "HSE06": 6.43, "DD-RSH-CAM": 7.93}, {"member": "Ir", "note": "It is (0/−2) in each method.", "r²SCAN": 5.65, "HSE06": 5.6, "DD-RSH-CAM": 7.27}, {"member": "Pt", "r²SCAN": 4.55, "HSE06": 4.41, "DD-RSH-CAM": 5.93}, {"member": "Au", "r²SCAN": 3.45, "HSE06": 3.23, "DD-RSH-CAM": 4.43}, {"member": "Pb", "note": "None is counted, though there may be one, in each method."}, {"member": "Bi", "r²SCAN": 6.63, "HSE06": 6.41, "DD-RSH-CAM": 7.76}], "agreement": {"margin": 0.05, "all methods": {"on_each_member's_sign": {"agree": 28, "disagree": 0}, "on_each_pair's_order": {"agree": 341, "disagree": 21, "too_close_to_tell": 14}}, "HSE06 against DD-RSH-CAM": {"on_each_member's_sign": {"agree": 27, "disagree": 0}, "on_each_pair's_order": {"agree": 325, "disagree": 9, "too_close_to_tell": 17}, "mean_difference": -1.57, "mean_absolute_difference_as_percent_of_the_mean_size": 23.3, "mean_absolute_difference_in_changes_between_members_as_percent_of_their_mean_size": 14.1}, "r²SCAN against DD-RSH-CAM": {"on_each_member's_sign": {"agree": 25, "disagree": 0}, "on_each_pair's_order": {"agree": 271, "disagree": 18, "too_close_to_tell": 11}, "mean_difference": -1.38, "mean_absolute_difference_as_percent_of_the_mean_size": 20.7, "mean_absolute_difference_in_changes_between_members_as_percent_of_their_mean_size": 25.9}}}, {"quantity": "formation energy from the elements at 0 K, with the Fermi level in mid-gap, in eV", "methods_and_checks": ["The guest comes from its element at 0 K, and any atom that it replaces returns to its own, so no compound limits their chemical potentials. The Fermi level is in the middle of HSE06's gap, and each method has its own lowest charge there. The elements have r²SCAN's structures and magnetic orders in each method, but for weak moments and moves worth under 0.05 eV, and any change that r²SCAN found in a larger supercell is added in each. Unless it's noted otherwise, the r²SCAN and rev-vdW-DF2 values are VASP's, shifted by our DFT code's difference from it on single points in r²SCAN. The HSE06 value comes from the same code and supercells as its levels, with no dispersion forces. The rev-vdW-DF2 value comes from single points in VASP on r²SCAN's structures and spins, at each charge within 0.5 eV of the lowest in r²SCAN. HSE06's and rev-vdW-DF2's formation energies haven't been checked against measurements."], "members": [{"member": "Li", "note": "In HSE06 and DD-RSH-CAM a state came from a start with a further trapped hole, which r²SCAN wasn't given.", "r²SCAN": 1.91, "HSE06": 1.76, "rev-vdW-DF2": 1.75}, {"member": "Be", "r²SCAN": 0.73, "HSE06": 0.7, "rev-vdW-DF2": 0.42}, {"member": "B", "r²SCAN": 2.76, "HSE06": 2.59, "rev-vdW-DF2": 2.47}, {"member": "C", "note": "The shift of VASP's values is 0.34 eV downwards.", "r²SCAN": 7.9, "HSE06": 7.61, "rev-vdW-DF2": 7.51}, {"member": "Na", "r²SCAN": 3.31, "HSE06": 3.23, "rev-vdW-DF2": 3.37}, {"member": "Si", "r²SCAN": 0.92, "HSE06": 0.95, "rev-vdW-DF2": 0.92}, {"member": "P", "r²SCAN": 4.56, "HSE06": 4.43, "rev-vdW-DF2": 4.68}, {"member": "K", "note": "In HSE06 and DD-RSH-CAM a state came from a start with a further trapped hole, which r²SCAN wasn't given.", "r²SCAN": 5.88, "HSE06": 5.82, "rev-vdW-DF2": 5.8}, {"member": "Ca", "r²SCAN": 0.72, "rev-vdW-DF2": 0.69}, {"member": "Sc", "note": "HSE06's value rests on elemental Sc, and a hybrid is poorly suited to a metal with partly filled d bands.", "r²SCAN": -1.3, "HSE06": -1.45, "rev-vdW-DF2": -1.18}, {"member": "Ti", "note": "HSE06's value rests on elemental Ti, and a hybrid is poorly suited to a metal with partly filled d bands. The shift of VASP's values is 0.28 eV downwards.", "r²SCAN": 0.25, "HSE06": 0.17, "rev-vdW-DF2": 0.34}, {"member": "V", "note": "HSE06's value rests on elemental V, and a hybrid is poorly suited to a metal with partly filled d bands.", "r²SCAN": 1.49, "HSE06": 0.66, "rev-vdW-DF2": 2.16}, {"member": "Cr", "note": "HSE06's value rests on elemental Cr, and a hybrid is poorly suited to a magnetic metal.", "r²SCAN": 3.09, "HSE06": 2.82, "rev-vdW-DF2": 3.62}, {"member": "Mn", "note": "HSE06's value rests on elemental Mn, and a hybrid is poorly suited to a magnetic metal.", "r²SCAN": 2.14, "HSE06": 1.36, "rev-vdW-DF2": 2.94}, {"member": "Fe", "note": "The charge in mid-gap is +1 in r²SCAN, 0 in HSE06, +1 in rev-vdW-DF2. HSE06's value rests on elemental Fe, and a hybrid is poorly suited to a magnetic metal.", "r²SCAN": 3.43, "HSE06": 2.6, "rev-vdW-DF2": 3.96}, {"member": "Co", "note": "HSE06's value rests on elemental Co, and a hybrid is poorly suited to a magnetic metal.", "r²SCAN": 3.63, "HSE06": 2.4, "rev-vdW-DF2": 4.43}, {"member": "Cu", "r²SCAN": 5.17, "HSE06": 4.72, "rev-vdW-DF2": 5.28}, {"member": "Zn", "r²SCAN": 2.48, "rev-vdW-DF2": 2.5}, {"member": "Ga", "r²SCAN": 1.93, "HSE06": 1.89, "rev-vdW-DF2": 1.96}, {"member": "Ge", "note": "The shift of VASP's values is 0.26 eV downwards.", "r²SCAN": 4.12, "HSE06": 4.06, "rev-vdW-DF2": 4.12}, {"member": "As", "r²SCAN": 6.77, "HSE06": 6.75, "rev-vdW-DF2": 6.11}, {"member": "Sr", "r²SCAN": 2.26, "HSE06": 2.21, "rev-vdW-DF2": 2.3}, {"member": "Y", "note": "HSE06's value rests on elemental Y, and a hybrid is poorly suited to a metal with partly filled d bands.", "r²SCAN": -0.52, "HSE06": -0.6, "rev-vdW-DF2": -0.32}, {"member": "Zr", "note": "HSE06's value rests on elemental Zr, and a hybrid is poorly suited to a metal with partly filled d bands.", "r²SCAN": 0.17, "HSE06": 0.16, "rev-vdW-DF2": 0.41}, {"member": "Nb", "note": "HSE06's value rests on elemental Nb, and a hybrid is poorly suited to a metal with partly filled d bands.", "r²SCAN": 3.39, "HSE06": 3.25, "rev-vdW-DF2": 3.69}, {"member": "Mo", "note": "HSE06's value rests on elemental Mo, and a hybrid is poorly suited to a metal with partly filled d bands.", "r²SCAN": 5.37, "HSE06": 5.31, "rev-vdW-DF2": 5.75}, {"member": "Ru", "note": "The charge in mid-gap is +1 in r²SCAN, 0 in HSE06, 0 in rev-vdW-DF2. HSE06's value rests on elemental Ru, and a hybrid is poorly suited to a metal with partly filled d bands.", "r²SCAN": 7.6, "HSE06": 6.84, "rev-vdW-DF2": 8.34}, {"member": "Rh", "note": "HSE06's value rests on elemental Rh, and a hybrid is poorly suited to a metal with partly filled d bands.", "r²SCAN": 6.93, "HSE06": 6.22, "rev-vdW-DF2": 7.47}, {"member": "Pd", "note": "HSE06's value rests on elemental Pd, and a hybrid is poorly suited to a metal with partly filled d bands.", "r²SCAN": 7.45, "HSE06": 7.04, "rev-vdW-DF2": 7.67}, {"member": "Ag", "r²SCAN": 6.86, "HSE06": 6.66, "rev-vdW-DF2": 6.8}, {"member": "Cd", "r²SCAN": 4.09, "rev-vdW-DF2": 4.21}, {"member": "In", "r²SCAN": 3.47, "HSE06": 3.6, "rev-vdW-DF2": 3.72}, {"member": "Sn", "r²SCAN": 5.19, "HSE06": 5.27, "rev-vdW-DF2": 5.2}, {"member": "Sb", "r²SCAN": 6.8, "HSE06": 6.84, "rev-vdW-DF2": 6.44}, {"member": "Ba", "r²SCAN": 4.12, "HSE06": 4.04, "rev-vdW-DF2": 4.11}, {"member": "La", "note": "HSE06's value rests on elemental La, and a hybrid is poorly suited to a metal with partly filled d bands.", "r²SCAN": 0.88, "HSE06": 0.81, "rev-vdW-DF2": 1.15}, {"member": "Ce", "note": "HSE06's value rests on elemental Ce, and a hybrid is poorly suited to a metal with partly filled d bands.", "r²SCAN": 0.78, "HSE06": -0.1, "rev-vdW-DF2": 1.44}, {"member": "Gd", "note": "The shift of VASP's values is 0.20 eV upwards. The 4f electrons of Gd are held in the core, in the metal too, which may move all these values alike by some tenths of an eV. Its 4f electrons are held in the core.", "r²SCAN": -0.04, "HSE06": -0.03, "rev-vdW-DF2": 0.28}, {"member": "Er", "note": "The shift of VASP's values is 0.32 eV upwards. The 4f electrons of Er are held in the core, in the metal too, which may move all these values alike by some tenths of an eV. Its 4f electrons are held in the core.", "r²SCAN": -0.52, "HSE06": -0.45, "rev-vdW-DF2": -0.17}, {"member": "Hf", "note": "HSE06's value rests on elemental Hf, and a hybrid is poorly suited to a metal with partly filled d bands.", "r²SCAN": -0.02, "HSE06": 0.04, "rev-vdW-DF2": 0.28}, {"member": "Ta", "note": "HSE06's value rests on elemental Ta, and a hybrid is poorly suited to a metal with partly filled d bands. The shift of VASP's values is 0.29 eV downwards.", "r²SCAN": 3.34, "HSE06": 3.41, "rev-vdW-DF2": 3.54}, {"member": "W", "note": "HSE06's value rests on elemental W, and a hybrid is poorly suited to a metal with partly filled d bands. The shift of VASP's values is 0.32 eV downwards.", "r²SCAN": 6.2, "HSE06": 6.23, "rev-vdW-DF2": 6.49}, {"member": "Ir", "note": "HSE06's value rests on elemental Ir, and a hybrid is poorly suited to a metal with partly filled d bands.", "r²SCAN": 8.98, "HSE06": 8.5, "rev-vdW-DF2": 9.37}, {"member": "Pt", "note": "HSE06's value rests on elemental Pt, and a hybrid is poorly suited to a metal with partly filled d bands.", "r²SCAN": 8.79, "HSE06": 8.45, "rev-vdW-DF2": 8.94}, {"member": "Au", "r²SCAN": 8.57, "HSE06": 8.32, "rev-vdW-DF2": 8.42}, {"member": "Pb", "r²SCAN": 6.71, "HSE06": 6.83, "rev-vdW-DF2": 6.65}, {"member": "Bi", "r²SCAN": 6.64, "HSE06": 6.75, "rev-vdW-DF2": 6.48}], "agreement": {"margin": 0.1, "all methods": {"on_each_member's_sign": {"agree": 44, "disagree": 0, "too_close_to_tell": 3}, "on_each_pair's_order": {"agree": 993, "disagree": 45, "too_close_to_tell": 43}}, "rev-vdW-DF2 against r²SCAN": {"on_each_member's_sign": {"agree": 45, "disagree": 0, "too_close_to_tell": 2}, "on_each_pair's_order": {"agree": 1026, "disagree": 14, "too_close_to_tell": 41}, "mean_difference": 0.152, "mean_absolute_difference_as_percent_of_the_mean_size": 7.0, "mean_absolute_difference_in_changes_between_members_as_percent_of_their_mean_size": 10.8}, "HSE06 against r²SCAN": {"on_each_member's_sign": {"agree": 41, "disagree": 0, "too_close_to_tell": 3}, "on_each_pair's_order": {"agree": 888, "disagree": 22, "too_close_to_tell": 36}, "mean_difference": -0.214, "mean_absolute_difference_as_percent_of_the_mean_size": 6.3, "mean_absolute_difference_in_changes_between_members_as_percent_of_their_mean_size": 10.0}}}, {"quantity": "its charge with the Fermi level in mid-gap", "methods_and_checks": ["Each member is one guest atom in a supercell at one k-point, corrected for the cell's size, and usually by a larger cell in r²SCAN, which in narrow gaps has four. With VASP its structures were searched for in PBEsol and relaxed in r²SCAN, with rVV10 where that is named. The hybrids HSE06 and DD-RSH-CAM, in our DFT code, start mainly from those and from each other's, and r²SCAN's levels are set against HSE06's band edges, so the three aren't independent. Spin–orbit coupling is left out. Where an element has several sites, members may be on different ones. A value that isn't settled is left out, and the members' own records have further doubts. On 104 measured levels r²SCAN was 14% of the gap off on average, which passed our mark. It missed on 3d metals on a site and in Ge. On 105 measured levels HSE06 was 13% of the gap off on average, which passed our mark. It missed on 3d metals on a site, on interstitials and in Ge. On 98 measured levels DD-RSH-CAM was 16% of the gap off on average, which passed our mark. It missed on 3d metals on a site, on interstitials, in Ge, on single acceptors, on interstitial hydrogen and on 3d metals. The tests of the method as it's run here weren't blind: the calculation, and our rules for which values count, were refined after results on those cases had been seen, though nothing was fitted to them. In earlier blind tests against measurement, all three passed our mark on hydrogen and missed it on single donors, and r²SCAN passed it on 3d metals and missed it on single acceptors. In the tallies, a charge of 0 or two equal charges count as too close to tell."], "members": [{"member": "Li", "note": "In HSE06 and DD-RSH-CAM a state came from a start with a further trapped hole, which r²SCAN wasn't given.", "r²SCAN": -1.0, "HSE06": -1.0, "DD-RSH-CAM": -1.0}, {"member": "Be", "r²SCAN": 0.0, "HSE06": 0.0, "DD-RSH-CAM": 0.0}, {"member": "B", "r²SCAN": 1.0, "HSE06": 1.0, "DD-RSH-CAM": 1.0}, {"member": "C", "r²SCAN": 2.0, "HSE06": 2.0, "DD-RSH-CAM": 2.0}, {"member": "Na", "r²SCAN": -1.0, "HSE06": -1.0, "DD-RSH-CAM": -1.0}, {"member": "Si", "r²SCAN": 2.0, "HSE06": 2.0, "DD-RSH-CAM": 2.0}, {"member": "P", "r²SCAN": 3.0, "HSE06": 3.0, "DD-RSH-CAM": 3.0}, {"member": "K", "note": "In HSE06 and DD-RSH-CAM a state came from a start with a further trapped hole, which r²SCAN wasn't given.", "r²SCAN": -1.0, "HSE06": -1.0, "DD-RSH-CAM": -1.0}, {"member": "Ca", "r²SCAN": 0.0, "DD-RSH-CAM": 0.0}, {"member": "Sc", "r²SCAN": 1.0, "HSE06": 1.0, "DD-RSH-CAM": 1.0}, {"member": "Ti", "r²SCAN": 2.0, "HSE06": 2.0, "DD-RSH-CAM": 1.0}, {"member": "V", "r²SCAN": 1.0, "HSE06": 1.0, "DD-RSH-CAM": 1.0}, {"member": "Cr", "r²SCAN": 1.0, "HSE06": 1.0, "DD-RSH-CAM": 1.0}, {"member": "Mn", "r²SCAN": 0.0, "HSE06": 0.0}, {"member": "Fe", "r²SCAN": 1.0, "HSE06": 0.0, "DD-RSH-CAM": 1.0}, {"member": "Co", "r²SCAN": 0.0, "HSE06": 0.0, "DD-RSH-CAM": 0.0}, {"member": "Cu", "r²SCAN": 0.0, "HSE06": 0.0, "DD-RSH-CAM": 0.0}, {"member": "Zn", "r²SCAN": 0.0, "DD-RSH-CAM": 0.0}, {"member": "Ga", "r²SCAN": 1.0, "HSE06": 1.0, "DD-RSH-CAM": 1.0}, {"member": "Ge", "r²SCAN": 2.0, "HSE06": 2.0, "DD-RSH-CAM": 2.0}, {"member": "As", "r²SCAN": 1.0, "HSE06": 1.0, "DD-RSH-CAM": 3.0}, {"member": "Sr", "r²SCAN": 0.0, "HSE06": 0.0, "DD-RSH-CAM": 0.0}, {"member": "Y", "r²SCAN": 1.0, "HSE06": 1.0, "DD-RSH-CAM": 1.0}, {"member": "Zr", "r²SCAN": 2.0, "HSE06": 2.0, "DD-RSH-CAM": 2.0}, {"member": "Nb", "r²SCAN": 2.0, "HSE06": 2.0, "DD-RSH-CAM": 2.0}, {"member": "Mo", "r²SCAN": 2.0, "HSE06": 2.0, "DD-RSH-CAM": 2.0}, {"member": "Ru", "r²SCAN": 1.0, "HSE06": 0.0, "DD-RSH-CAM": 1.0}, {"member": "Rh", "r²SCAN": 0.0, "HSE06": 0.0, "DD-RSH-CAM": 0.0}, {"member": "Pd", "r²SCAN": 0.0, "HSE06": 0.0, "DD-RSH-CAM": 0.0}, {"member": "Ag", "r²SCAN": -1.0, "HSE06": -1.0, "DD-RSH-CAM": -1.0}, {"member": "Cd", "r²SCAN": 0.0, "DD-RSH-CAM": 0.0}, {"member": "In", "r²SCAN": 1.0, "HSE06": 1.0, "DD-RSH-CAM": 1.0}, {"member": "Sn", "r²SCAN": 2.0, "HSE06": 2.0, "DD-RSH-CAM": 2.0}, {"member": "Sb", "r²SCAN": 1.0, "HSE06": 1.0, "DD-RSH-CAM": 1.0}, {"member": "Ba", "r²SCAN": 0.0, "HSE06": 0.0, "DD-RSH-CAM": 0.0}, {"member": "La", "r²SCAN": 1.0, "HSE06": 1.0, "DD-RSH-CAM": 1.0}, {"member": "Ce", "r²SCAN": 1.0, "HSE06": 1.0, "DD-RSH-CAM": 1.0}, {"member": "Gd", "note": "Its 4f electrons are held in the core.", "r²SCAN": 1.0, "HSE06": 1.0, "DD-RSH-CAM": 1.0}, {"member": "Er", "note": "Its 4f electrons are held in the core.", "r²SCAN": 1.0, "HSE06": 1.0, "DD-RSH-CAM": 1.0}, {"member": "Hf", "r²SCAN": 2.0, "HSE06": 2.0, "DD-RSH-CAM": 2.0}, {"member": "Ta", "r²SCAN": 3.0, "HSE06": 3.0, "DD-RSH-CAM": 3.0}, {"member": "W", "r²SCAN": 2.0, "HSE06": 2.0, "DD-RSH-CAM": 2.0}, {"member": "Ir", "r²SCAN": 0.0, "HSE06": 0.0, "DD-RSH-CAM": 0.0}, {"member": "Pt", "r²SCAN": 0.0, "HSE06": 0.0, "DD-RSH-CAM": 0.0}, {"member": "Au", "r²SCAN": -1.0, "HSE06": -1.0, "DD-RSH-CAM": -1.0}, {"member": "Pb", "r²SCAN": 0.0, "HSE06": 0.0, "DD-RSH-CAM": 1.0}, {"member": "Bi", "r²SCAN": 1.0, "HSE06": 1.0, "DD-RSH-CAM": 1.0}], "agreement": {"all methods": {"on_each_member's_sign": {"agree": 31, "disagree": 0, "too_close_to_tell": 16}, "on_each_pair's_order": {"agree": 751, "disagree": 10, "too_close_to_tell": 317}}, "DD-RSH-CAM against r²SCAN": {"on_each_member's_sign": {"agree": 33, "disagree": 0, "too_close_to_tell": 13}, "on_each_pair's_order": {"agree": 738, "disagree": 10, "too_close_to_tell": 287}, "mean_difference": 0.0435, "mean_absolute_difference_as_percent_of_the_mean_size": 8.5, "mean_absolute_difference_in_changes_between_members_as_percent_of_their_mean_size": 14.8}, "HSE06 against r²SCAN": {"on_each_member's_sign": {"agree": 31, "disagree": 0, "too_close_to_tell": 13}, "on_each_pair's_order": {"agree": 693, "disagree": 0, "too_close_to_tell": 253}, "mean_difference": -0.0455, "mean_absolute_difference_as_percent_of_the_mean_size": 4.3, "mean_absolute_difference_in_changes_between_members_as_percent_of_their_mean_size": 7.6}}}, {"quantity": "the distance from the guest to its nearest atom at that charge, in Å", "methods_and_checks": ["It is VASP's, in the first supercell, after a search in PBEsol, and wasn't checked against measurement. Each functional relaxes from the last one's structure, and stops once it's predicted to gain under 8 meV more (16 in r²SCAN, after its first step), so distances may be a few hundredths of an Å off its own minimum, or still the last one's."], "members": [{"member": "Li", "note": "In HSE06 and DD-RSH-CAM a state came from a start with a further trapped hole, which r²SCAN wasn't given.", "r²SCAN": 1.94}, {"member": "Be", "r²SCAN": 1.76}, {"member": "B", "r²SCAN": 1.45}, {"member": "C", "r²SCAN": 1.31}, {"member": "Na", "r²SCAN": 2.05}, {"member": "Si", "r²SCAN": 1.67}, {"member": "P", "r²SCAN": 1.56}, {"member": "K", "note": "In HSE06 and DD-RSH-CAM a state came from a start with a further trapped hole, which r²SCAN wasn't given.", "r²SCAN": 2.19}, {"member": "Ca", "r²SCAN": 2.1}, {"member": "Sc", "r²SCAN": 1.97}, {"member": "Ti", "r²SCAN": 1.83}, {"member": "V", "r²SCAN": 1.91}, {"member": "Cr", "r²SCAN": 1.89}, {"member": "Mn", "r²SCAN": 2.0}, {"member": "Fe", "r²SCAN": 1.89}, {"member": "Co", "r²SCAN": 1.95}, {"member": "Cu", "r²SCAN": 1.93}, {"member": "Zn", "r²SCAN": 1.94}, {"member": "Ga", "r²SCAN": 1.86}, {"member": "Ge", "r²SCAN": 1.78}, {"member": "As", "r²SCAN": 1.99}, {"member": "Sr", "r²SCAN": 2.16}, {"member": "Y", "r²SCAN": 2.07}, {"member": "Zr", "r²SCAN": 1.95}, {"member": "Nb", "r²SCAN": 1.92}, {"member": "Mo", "r²SCAN": 1.92}, {"member": "Ru", "r²SCAN": 2.01}, {"member": "Rh", "r²SCAN": 2.06}, {"member": "Pd", "r²SCAN": 2.06}, {"member": "Ag", "r²SCAN": 2.13}, {"member": "Cd", "r²SCAN": 2.07}, {"member": "In", "r²SCAN": 2.01}, {"member": "Sn", "r²SCAN": 1.93}, {"member": "Sb", "r²SCAN": 2.07}, {"member": "Ba", "r²SCAN": 2.25}, {"member": "La", "r²SCAN": 2.16}, {"member": "Ce", "r²SCAN": 2.14}, {"member": "Gd", "note": "Its 4f electrons are held in the core.", "r²SCAN": 2.08}, {"member": "Er", "note": "Its 4f electrons are held in the core.", "r²SCAN": 2.04}, {"member": "Hf", "r²SCAN": 1.93}, {"member": "Ta", "r²SCAN": 1.85}, {"member": "W", "r²SCAN": 1.91}, {"member": "Ir", "r²SCAN": 2.08}, {"member": "Pt", "r²SCAN": 2.03}, {"member": "Au", "r²SCAN": 2.15}, {"member": "Pb", "r²SCAN": 2.19}, {"member": "Bi", "r²SCAN": 2.13}]}]}